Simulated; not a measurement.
{"formula": "Ag4PdF7", "space_group": "P1", "property": "electric field gradients and quadrupole couplings", "method": {"name": "r²SCAN", "program": "dft", "known_error": "In our tests on 74 crystals, none a known magnet or with a U, 83 quadrupole couplings lay typically 10% from the measured ones, but small ones can be far off, and in four salts with nearly degenerate d orbitals Fe's Mössbauer splittings were mostly 1.6 to 3 times too large."}, "notes": ["The gradients are for atoms at rest. Vzz is the tensor's principal value of largest size. A site's number counts its element's sites in the structure's order.", "The gradients are those of the magnetic state, whose order, uneven filling of the orbitals or slight distortion can give a site a gradient or an asymmetry that the structure's symmetry forbids. Where it makes a site's atoms differ, the largest is given.", "The remaining notes are on the crystal's structure and ground state.", "r²SCAN can choose the wrong magnetic order, or give one to a crystal that really has none."], "caution": "Some of these results are doubtful; see the notes after them.", "values": {"sites": {"Ag1": {"Vzz_1e21_V_per_m2": -3.22, "asymmetry": 0.55, "Vzz_axis": "towards a neighbouring F"}, "Ag2": {"Vzz_1e21_V_per_m2": -3.9, "asymmetry": 0.84}, "Ag3": {"Vzz_1e21_V_per_m2": 4.09, "asymmetry": 0.33, "Vzz_axis": "at 45° to its shortest bond (to F)"}, "Ag4": {"Vzz_1e21_V_per_m2": -4.43, "asymmetry": 0.35, "Vzz_axis": "at 82° to its shortest bond (to F)"}, "Pd": {"Vzz_1e21_V_per_m2": null}, "F1": {"Vzz_1e21_V_per_m2": -6.69, "asymmetry": 0.34}, "F2": {"Vzz_1e21_V_per_m2": -6.83, "asymmetry": 0.24}, "F3": {"Vzz_1e21_V_per_m2": 10.0, "asymmetry": 0.06}, "F4": {"Vzz_1e21_V_per_m2": 5.13, "asymmetry": 0.8}, "F5": {"Vzz_1e21_V_per_m2": 6.0, "asymmetry": 0.55}, "F6": {"Vzz_1e21_V_per_m2": 11.8, "asymmetry": 0.44}, "F7": {"Vzz_1e21_V_per_m2": 9.57, "asymmetry": 0.25}}}, "structure": {"cell": {"a": 3.258, "b": 5.767, "c": 9.693, "alpha": 72.96, "beta": 81.81, "gamma": 83.55}, "sites": [["Ag", "1a", 0, 0, 0], ["Ag", "1a", 0.0721, 0.5686, 0.8119], ["Ag", "1a", 0.3186, 0.8503, 0.3872], ["Ag", "1a", 0.6452, 0.4347, 0.184], ["Pd", "1a", 0.6856, 0.211, 0.6048], ["F", "1a", 0.1483, 0.4775, 0.5658], ["F", "1a", 0.2242, 0.9471, 0.6417], ["F", "1a", 0.3614, 0.1584, 0.1388], ["F", "1a", 0.5274, 0.678, 0.9733], ["F", "1a", 0.5933, 0.2394, 0.8202], ["F", "1a", 0.7556, 0.1856, 0.3901], ["F", "1a", 0.9366, 0.6956, 0.2447]], "relaxed_in": "r²SCAN", "starting_structure": "a calculated one from the Alexandria database"}, "ground_state": {"method": "r²SCAN", "program": "dft", "energy_above_hull_meV_per_atom": 33, "magnetic_order": "ferrimagnetic", "kind_of_order_is_decided_in_this_method": false}, "notes_on_the_results": {"notes": ["In 10²¹ V/m², Vzz comes out as −3.14 (asymmetry 0.05) at Pd. That isn't given as a value, since it's what is left of large parts that cancel, on which our codes have disagreed.", "By Löwdin's projections, Ag2's d orbitals hold 9.94 electrons, and dxy + dx²−y² − (dxz + dyz)/2 − dz² is 0.00, with z along the axis of Vzz; Ag3's d orbitals hold 9.92 electrons, and dxy + dx²−y² − (dxz + dyz)/2 − dz² is +0.01, with z along the axis of Vzz; Ag4's d orbitals hold 9.50 electrons, and dxy + dx²−y² − (dxz + dyz)/2 − dz² is −0.40, with z along the axis of Vzz. These counts move charge from anions to cations, so they compare only between sites with like neighbours, and to about 0.03 electron. A positive imbalance makes Vzz more positive, but uneven p orbitals, which aren't counted, often outweigh it.", "Where the asymmetry is near 1, Vzz's sign and axis say little.", "The remaining notes are on the crystal's structure and ground state.", "The crystal's relaxation began in space group Cm with 12 atoms in the primitive cell, and didn't keep that symmetry.", "The magnetic order is undecided, since the lowest states are too close to rank with confidence.", "The gap depends on the order: in r²SCAN and on the same k-points, another state, with opposed spins and no net moment, has a gap that is 0.12 eV wider.", "Without a U, the gap in r²SCAN of a compound with moments on an open d shell can be several times too narrow."]}, "run_times": {"this_property": ["r²SCAN single point with electric field gradients (48 atoms, 192 k-points, spin-polarised): 11 min on 32 vCPUs (AMD EPYC).", "r²SCAN single point (48 atoms, 192 k-points, spin-polarised): 11 min on 32 vCPUs (AMD EPYC).", "Together these used 12 vCPU-hours."]}}